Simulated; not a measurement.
{"formula": "Sr5Co2N4", "space_group": "P4/ncc", "property": "surface energy and band edges", "of": {"face": "(0 0 1)", "termination": "4 Sr, with 4 N at 0.17 Å beneath it as cut"}, "method": {"name": "r²SCAN on a slab, with HSE06 for the band edges that are marked so", "program": "dft", "known_error": "Magnets with a gap are untested, and on ten faces of other crystals ionisation energies were on average 0.8 eV too low in r²SCAN and 0.4 eV off in HSE06, and up to 1.7 and 1.1 too low."}, "notes": ["The slab was started in the crystal's magnetic order, and no other was tried at the face.", "The band edges are the crystal's own, and leave out the face's states in the gap.", "The moments are sizes, for each element's outermost atoms, however deep those lie. Each is within a sphere whose radius is about 0.4 of its atom's shortest bond, so a change in that bond at the face changes the value by that alone.", "The cut breaks 10.7 Sr–N (2.62 Å) bonds per nm², for the two new faces together.", "The slab's atoms weren't shaken in DFT, so any distortion that orders the orbitals at the face may have been missed. In our tests with a U on six faces whose ions have a choice of orbitals, shaking lowered two surface energies, by 12 and 23%.", "The slab is bare and stoichiometric. A learned potential (PET-OMat) chose its cut and starting positions, from which r²SCAN relaxed it, with its middle held. A reconstruction may have been missed.", "The remaining notes are on the crystal's structure and ground state.", "r²SCAN can choose the wrong magnetic order, or give one to a crystal that really has none."], "caution": "Some of these results are doubtful; see the notes after them.", "values": {"surface_energy_J_per_m2": 0.59, "ionisation_energy_eV": 1.67, "electron_affinity_eV": 1.13, "ionisation_energy_hse06_eV": 2.33, "electron_affinity_hse06_eV": 0.94, "gap_at_face_eV": 0.23, "empty_surface_states_below_conduction_bottom_eV": 0.3, "tensile_surface_stress_averaged_over_directions_N_per_m": 1.5, "outer_atoms_move_out_from_slab_middle_A": {"Sr": 0.07}, "moment_within_spheres_of_topmost_atoms_μB": {"Co": 1.59}, "their_moment_within_spheres_in_the_crystal_μB": {"Co": 1.6}}, "structure": {"origin_choice": 2, "cell": {"a": 8.659, "c": 12.354}, "sites": [["Sr", "4c", 0.25, 0.25, 0.1542], ["Sr", "16g", 0.0765, 0.6324, 0.0987], ["Co", "8f", 0.0908, 0.9092, 0.25], ["N", "16g", 0.0479, 0.6415, 0.8873]], "relaxed_in": "r²SCAN", "starting_structure": "a measured one from the Crystallography Open Database", "slab": {"atoms": 88, "thickness_A": 24.7, "surface_cell": {"a": 8.66, "b": 8.66, "gamma": 90.0}}}, "ground_state": {"method": "r²SCAN", "program": "dft", "energy_above_hull_meV_per_atom": 0, "magnetic_order": "antiferromagnetic"}, "notes_on_the_results": {"notes": ["The ionisation energy lies outside the usual range, so it may be wrong.", "The lowest of the face's empty states lies only 1.44 eV under the vacuum level, and so may reach well outside the face.", "The remaining notes are on the crystal's structure and ground state.", "Without a U, the gap in r²SCAN of a compound with moments on an open d shell can be several times too narrow."]}, "run_times": {"this_property": ["The learned potential PET-OMat, first guess at the structure, which DFT may not use (44 atoms): 8 s on 4 vCPUs (AMD EPYC).", "The learned potential PET-OMat, screening and relaxations of candidate slabs, 4 runs: from 81 s (at most 96 atoms, 1 face) to 11 min (at most 200 atoms, 9 faces) on 16 vCPUs, summing to 21 min.", "r²SCAN relaxation in a fixed cell, 8 runs (spin-polarised, cell with vacuum): from 51 s (44 atoms, 9 k-points, 6 steps) to 8.3 min (132 atoms, 4 k-points, 5 steps) on 16 vCPUs (AMD EPYC), summing to 41 min.", "r²SCAN relaxation in a fixed cell (132 atoms, 15 k-points, spin-polarised, cell with vacuum, 4 steps): 10 min on 32 vCPUs (Intel Xeon).", "r²SCAN single point, 19 runs (spin-polarised): from 19 s (44 atoms, 4 k-points, cell with vacuum) to 26 min (132 atoms, 25 k-points, cell with vacuum) on 16 vCPUs, summing to 2.4 h.", "r²SCAN single point (132 atoms, 35 k-points, spin-polarised, cell with vacuum): 13 min on 32 vCPUs (AMD EPYC).", "r²SCAN single point with band energies, 5 runs (spin-polarised): from 15 s (44 atoms, 8 k-points, bands at 1 k-point) to 22 min (132 atoms, 12 k-points, bands at 17 k-points, cell with vacuum) on 16 vCPUs (AMD EPYC), summing to 46 min.", "r²SCAN single point with band energies (132 atoms, 35 k-points, bands at 14 k-points, spin-polarised, cell with vacuum): 18 min on 32 vCPUs (Intel Xeon).", "HSE06 single point with band energies (44 atoms, 8 k-points, bands at 2 k-points, spin-polarised): 3.3 min on 32 vCPUs (Intel Xeon).", "HSE06 single point (44 atoms, 4 k-points, spin-polarised, cell with vacuum): 3.5 min on 16 vCPUs (AMD EPYC).", "HSE06 single point, 3 runs (88 atoms, spin-polarised, cell with vacuum): from 15 min to 60 min (both of those: 4 k-points) on 32 vCPUs (Intel Xeon), summing to 2.0 h.", "Together these used 157 vCPU-hours.", "These runs were for 5 cuts of its faces together."]}}